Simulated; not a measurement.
{"formula": "CaTi5O11", "space_group": "Pnma", "property": "vacancy", "of": {"defect": "Ti vacancy", "site": ["Ti", "8d", 0.2283, 0.5752, 0.5007], "charge": 0}, "method": {"name": "r²SCAN supercell, relaxed in a fixed cell", "program": "dft", "known_error": "In 25 pure metals the vacancy's energy was 0.3 eV from the measured one on average and up to 1.1 eV off, and five vacancies other than O's in compounds with a gap were 0.2 to 1.1 eV too low; no alloy or metallic compound was checked, and of magnetic compounds only two oxides, whose O vacancies were 0.3 and 0.9 eV too high."}, "notes": ["Those differ slightly, which adds to the error of any difference between the runs, and can by itself fail a check.", "It is in a supercell of 204 atoms that repeats every 11.3 Å.", "In the compound the chemical potential of Ti is at most its element's, and wherever it is lower, the vacancy costs less by as much.", "Only the neutral defect was calculated, though in a crystal with a gap a charged one may cost less.", "An element's sites are numbered in the order in which the structure lists them.", "The remaining notes are on the crystal's structure and ground state.", "In a wide-gap oxide of Ti, V, Nb, Ta, Mo or W, the gap in r²SCAN is typically 0 to 15% below the measured edge of absorption, by our tests."], "caution": "Some of these results are doubtful; see the notes after them.", "values": {"formation_energy_with_its_atom_put_in_its_element_eV": 13.21, "the_same_with_no_atom_moved_eV": 17.34, "element_as": "ω-Ti (space group P6/mmm, lower in r²SCAN than its usual form)", "change_of_net_moment_muB": 2.0}, "structure": {"cell": {"a": 12.047, "b": 17.791, "c": 3.767}, "sites": [["Ca", "4c", 0.1191, 0.25, 0.0066], ["Ti", "4c", 0.4067, 0.25, 0.9729], ["Ti", "8d", 0.0668, 0.0775, 0.5004], ["Ti", "8d", 0.2283, 0.5752, 0.5007], ["O", "4c", 0.4235, 0.25, 0.5015], ["O", "8d", 0.0456, 0.1779, 0.5013], ["O", "8d", 0.0793, 0.5452, 0.5003], ["O", "8d", 0.1063, 0.0765, 0.0007], ["O", "8d", 0.2097, 0.675, 0.4993], ["O", "8d", 0.2403, 0.0544, 0.5006]], "relaxed_in": "r²SCAN", "starting_structure": "a calculated one from the Materials Cloud three-dimensional crystals database, as copied in the data set Massive Atomic Diversity"}, "ground_state": {"method": "r²SCAN", "program": "dft", "energy_above_hull_meV_per_atom": 1, "magnetic_order": "none"}, "notes_on_the_results": {"notes": ["Of the sites that DFT relaxed, the cheapest is Ti3.", "Relaxing moves the nearest atoms: 5 O by between 0.53 Å inwards and 0.14 Å outwards. The distances that shorten by 0.4 Å or more, to under 3.6 Å, are 1 O–O from 2.79 to 1.20 Å, 1 O–Ti from 3.76 to 3.25 Å, 2 O–O from 4.10 to 3.46 Å and 1 O–O from 4.10 to 3.58 Å.", "The crystal's gap in r²SCAN is 3.02 eV, and the vacancy leaves 1.0 empty states in it, about 1.0 eV above the valence band, and 1.0 empty states in it, about 1.5 eV above the valence band.", "Many real oxides, nitrides and halides trap a hole on one or two anions beside a cation's vacancy, and a functional without exact exchange tends to spread it. So such a vacancy's empty levels may lie much deeper in the gap, and nothing here shows that it is a shallow acceptor.", "A learned potential (PET-OMat) gave DFT its first guesses. It also pushed the atoms around this vacancy to look for other minima, and the lowest that it reached in that way led DFT to the form that counts. Such a search can miss a still lower one. 12 further starting structures for DFT, on two of the sites, had a new bond or two between the vacancy's anions. Those gave no clearly lower form. Also relaxed: Ti2 from a starting structure with bonded anions, 0.15 eV higher (its largest move is O's 0.86 Å and its shortest new contact is O–O at 1.21 Å); Ti2 from a pushed guess, 0.27 eV higher (its largest move is O's 1.66 Å, its shortest new contact is O–O at 1.43 Å and its highest filled level lies about 0.7 eV above the valence band); Ti2 from another pushed guess, 0.67 eV higher (its largest move is O's 1.04 Å and its shortest new contact is O–O at 1.25 Å); Ti3 from a starting structure with bonded anions, 1.56 eV higher; Ti2 from a starting structure with bonded anions, 1.96 eV higher; Ti3 from a starting structure with bonded anions, 2.54 eV higher; Ti3 from its first guess, 2.64 eV higher; Ti2 from its first guess, 2.79 eV higher; Ti3 from a starting structure with bonded anions, 2.88 eV higher; Ti2 from the undistorted crystal, 2.93 eV higher; Ti2 from a starting structure with bonded anions, 3.37 eV higher; Ti2 from a starting structure with bonded anions, 3.52 eV higher; and 1 more. A further site was relaxed only with that potential, which puts Ti1 higher, though it can misrank them."]}, "run_times": {"this_property": ["Choice of a supercell: 2 s on 16 vCPUs (AMD EPYC).", "The learned potential PET-OMat, relaxations of a supercell with a vacancy (203 atoms, 3 defect positions): 7.6 min on 16 vCPUs (Intel Xeon).", "r²SCAN relaxation in a fixed cell, 31 runs (4 k-points): from 2.9 min (204 atoms, 7 steps) to 22 min (203 atoms, spin-polarised, 28 steps) on 16 vCPUs (AMD EPYC), summing to 4.5 h.", "r²SCAN single point, 52 runs: from 21 s (68 atoms, 24 k-points) to 7.5 min (203 atoms, 4 k-points, spin-polarised) on 16 vCPUs, summing to 3.2 h.", "r²SCAN single point (68 atoms, 12 k-points): 39 s on 4 vCPUs (AMD EPYC).", "r²SCAN single point, 2 runs (203 atoms, 4 k-points, spin-polarised): 14 to 16 min each on 16 vCPUs (AMD EPYC).", "Together these used 134 vCPU-hours.", "Its runs, timed or not, include those on the perfect crystal, but not any shared ones behind its element's energy."]}}